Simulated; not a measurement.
{"formula": "ZnGa2O4", "space_group": "Fd-3m", "property": "the band gap in LAK, TASK, mTASK or HLE17, semilocal stand-ins for a hybrid", "method": {"name": "a meta-GGA made for gaps, starting from the crystal as relaxed in r²SCAN", "program": "VASP 6.6.1", "settings": {"functional": "HLE17"}, "run_in": "HLE17", "in_general": "Each meta-GGA is self-consistent on the ground state's structure and magnetic order, without spin–orbit coupling. In our tests against measured gaps, mean errors for s–p semiconductors and wide-gap insulators were: TASK +0.1 and −0.5 eV, mTASK +0.4 and +0.5, LAK −0.2 and −2.4, HLE17 −0.3 and −1.7, and r²SCAN −0.6 and −2.5. All were low for oxides with empty d shells, and TASK averaged −0.7 in oxides and fluorides. VASP gives the levels, and our own scripts find the band edges. Any check in GPAW calls Libxc through a wrapper of our own for LAK and HLE17, and makes some of its PAW files afresh.", "caveats": ["HLE17's authors scaled its exchange and correlation empirically, partly to match semiconductors' measured band gaps, and this crystal may have been among those used."]}, "values": {"band_gap_in_HLE17_in_eV": 3.68, "excess_of_the_least_direct_gap_over_the_band_gap_in_HLE17_in_eV": 0.15}, "structure": {"origin_choice": 2, "cell": {"a": 8.328}, "sites": [["Zn", "8a", 0.125, 0.125, 0.125], ["Ga", "16d", 0.5, 0.5, 0.5], ["O", "32e", 0.2616, 0.2616, 0.2616]], "relaxed_in": "r²SCAN", "starting_structure": "a calculated one from the Materials Project"}, "notes_on_the_results": {"notes": ["Band gap in HLE17, by VASP, on the structure that r²SCAN gave: 3.68 eV, indirect, from a point near k = (0.56, 0.56, 0) to Γ. The least direct gap is 3.84 eV, at Γ. Here k is in the reciprocal axes of the conventional cell.", "Band gap in r²SCAN itself, by our DFT code in the ground state: 3.24 eV, indirect, from a point near k = (0.56, 0.56, 0) to Γ."]}, "run_times": {"this_calculation": ["VASP, HLE17 ground state and band-edge search (14 atoms, 4×4×4 k-mesh): 2.0 min on 16 vCPUs (AMD EPYC)."]}}